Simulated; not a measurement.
{"material": "amorphous Er₀.₆Si₀.₄O₁.₇ on Si", "family": "amorphous insulators on silicon, germanium and other cubic channels", "design": {"channel": "Si", "host": "Er", "guest": "Si", "share": 0.4, "nitrogen": 0}, "what": "one periodic stack of amorphous Er₀.₆Si₀.₄O₁.₇ and Si(001), with two interfaces", "formula": "Er26O89Si105", "method": "A stack is periodic, with two abrupt interfaces on Si(001), and has no native oxide, interlayer, hydrogen or fixed charge. The insulator has just enough extra anions to take the electrons of the faces' cut bonds. The insulator was melted and quenched between the faces by the learned potential PET-MAD, with every mass set to 25 u, under restraints that keep the channel whole, its back bonds free of anions, the anions apart and the film unpolarised. Then r²SCAN relaxed it for up to about eight steps at one k-point, with the channel's inner planes held, and lined up the two sides by the potentials at their atoms. The insulator's edges are medians over 6 cells of the glass alone, which PET-MAD quenched and r²SCAN relaxed. They are from PBE0 with 1/ε∞ of exact exchange, in one snapshot of PET-MAD's zero-point and 300 K vibrations. The channel's edges are HSE06's at r²SCAN's lattice, with the valence edge raised as spin–orbit coupling raises r²SCAN's. The code is our DFT code, but for the channel's lattice and spin–orbit shift and the glass's ε∞, which are VASP's.", "check_against_measurements": {"summary": "This method failed its check, against internal photoemission from one group on 12 channels and photoemission from seven groups on silicon. Between channels, a change in the insulator's conduction edge over the channel's valence edge was 0.68 eV off (root mean square), where 0.5 was allowed and predicting no change gives 0.70. A change of insulator was 0.69 eV off for electrons, against 0.64, and 0.87 for holes, against 0.92. Without silica, both were about twice as far off as predicting no change. Against internal photoemission, the conduction edges of insulators other than silica lay 0.5 eV too low on silicon, on average, and 0.5 eV too high on germanium. Barriers for holes were 0.7 eV too high on average, and Al₂O₃'s and HfO₂'s on silicon 0.9 to 2.3 eV too high. Nine of the alloy channels weren't compared, SiGe among them. The channel's gap, which the barrier for electrons subtracts, is unchecked, as are the density, the permittivity and the bonds.", "properties": {}}, "known_limit": "Where our DFT code holds a lanthanide's 4f shell in the core, it uses pslibrary's PAW files with an added f projector. That projector was set by agreement with VASP, so a repeat in VASP isn't wholly independent.", "caveats": ["The potential feels no long-range field, and it sets where the ions near the interface end up, and so the interface's dipole. Melting eight pairs again in r²SCAN moved their mean barriers by up to 0.7 eV, and the standard errors leave that out.", "A stack has a gap if r²SCAN gives it over 0.3 eV at its one k-point. The others are averaged in, and the mean is unsound if they are the majority.", "The learned potential treated Er as Y. DFT has Er with its 4f shell in the core, so the edges leave out any 4f levels.", "By our own rule, a cell is partly crystallised if its cations' strongest Bragg peak is over half a perfect crystal's. Glassy ones have 0.15 to 0.4 of it, and some lie between.", "The hybrid's gaps of these glasses can miss those of real films by about 2 eV either way. Silica's is 9.9 eV against a measured 8.9 (Afanas'ev and Stesmans, 2000)."], "this_stack": {"electron_barrier_ev": 1.729, "hole_barrier_ev": 4.004, "r2scan_gap_at_one_k_point_ev": 1.118}, "mean_of_all_stacks": {"electron_barrier_ev": 2.147, "hole_barrier_ev": 3.586, "percent_with_a_gap": 100.0}, "partly_crystallised": false, "strongest_bragg_peak_of_the_cations": 0.212, "mean_atom_of_the_channel_faces": {"bonds_to_insulator_anions": 2.0, "bonds_to_insulator_cations": 0.0, "bonds_along_the_face": 0.0, "share_with_under_four_bonds": 0.0}, "largest_force_left_ev_angstrom": 0.262, "quench_ps": 13.8, "structure_from_learned_potential": {"lattice_angstrom": [[10.88, 0.0, 0.0], [0.0, 10.88, 0.0], [0.0, 0.0, 31.103]], "sites_fractional": [["Si", 0.985, 0.9655, 0.4353], ["Si", 0.2641, 0.2742, 0.4436], ["Si", 0.0077, 0.5184, 0.4347], ["Si", 0.2101, 0.7295, 0.4338], ["Si", 0.509, 0.024, 0.4377], ["Si", 0.7342, 0.2129, 0.4457], ["Si", 0.4678, 0.4885, 0.4435], ["Si", 0.7529, 0.7855, 0.4387], ["Si", 0.1212, 0.3723, 0.3957], ["Si", 0.3674, 0.1328, 0.3959], ["Si", 0.1182, 0.8692, 0.3883], ["Si", 0.37, 0.626, 0.3949], ["Si", 0.6261, 0.375, 0.4034], ["Si", 0.8737, 0.1194, 0.3959], ["Si", 0.6172, 0.8847, 0.3923], ["Si", 0.8598, 0.6301, 0.3961], ["Si", 0.998, 0.2469, 0.3515], ["Si", 0.2502, 0.002, 0.3505], ["Si", 0.9904, 0.7429, 0.3484], ["Si", 0.2473, 0.4974, 0.3506], ["Si", 0.5018, 0.2543, 0.353], ["Si", 0.7502, 0.0014, 0.3492], ["Si", 0.4975, 0.7493, 0.3506], ["Si", 0.7433, 0.4962, 0.3531], ["Si", 0.125, 0.125, 0.3061], ["Si", 0.375, 0.375, 0.3061], ["Si", 0.125, 0.625, 0.3061], ["Si", 0.375, 0.875, 0.3061], ["Si", 0.625, 0.125, 0.3061], ["Si", 0.875, 0.375, 0.3061], ["Si", 0.625, 0.625, 0.3061], ["Si", 0.875, 0.875, 0.3061], ["Si", 0.0, 0.0, 0.2623], ["Si", 0.25, 0.25, 0.2623], ["Si", 0.0, 0.5, 0.2623], ["Si", 0.25, 0.75, 0.2623], ["Si", 0.5, 0.0, 0.2623], ["Si", 0.75, 0.25, 0.2623], ["Si", 0.5, 0.5, 0.2623], ["Si", 0.75, 0.75, 0.2623], ["Si", 0.125, 0.375, 0.2186], ["Si", 0.375, 0.125, 0.2186], ["Si", 0.125, 0.875, 0.2186], ["Si", 0.375, 0.625, 0.2186], ["Si", 0.625, 0.375, 0.2186], ["Si", 0.875, 0.125, 0.2186], ["Si", 0.625, 0.875, 0.2186], ["Si", 0.875, 0.625, 0.2186], ["Si", 0.0, 0.25, 0.1749], ["Si", 0.25, 0.0, 0.1749], ["Si", 0.0, 0.75, 0.1749], ["Si", 0.25, 0.5, 0.1749], ["Si", 0.5, 0.25, 0.1749], ["Si", 0.75, 0.0, 0.1749], ["Si", 0.5, 0.75, 0.1749], ["Si", 0.75, 0.5, 0.1749], ["Si", 0.125, 0.125, 0.1312], ["Si", 0.375, 0.375, 0.1312], ["Si", 0.125, 0.625, 0.1312], ["Si", 0.375, 0.875, 0.1312], ["Si", 0.625, 0.125, 0.1312], ["Si", 0.875, 0.375, 0.1312], ["Si", 0.625, 0.625, 0.1312], ["Si", 0.875, 0.875, 0.1312], ["Si", 0.9943, 0.0046, 0.0881], ["Si", 0.2544, 0.2498, 0.0845], ["Si", 0.0041, 0.495, 0.0851], ["Si", 0.2521, 0.7523, 0.0887], ["Si", 0.5017, 0.9964, 0.0858], ["Si", 0.7535, 0.2506, 0.0875], ["Si", 0.4968, 0.5004, 0.0888], ["Si", 0.757, 0.7478, 0.0863], ["Si", 0.1333, 0.3776, 0.0376], ["Si", 0.377, 0.1179, 0.0403], ["Si", 0.123, 0.879, 0.0484], ["Si", 0.3817, 0.6326, 0.0448], ["Si", 0.6175, 0.3698, 0.0474], ["Si", 0.8817, 0.1339, 0.041], ["Si", 0.6387, 0.878, 0.0422], ["Si", 0.8813, 0.6212, 0.0409], ["Si", 0.0354, 0.2233, 0.9945], ["Si", 0.2303, 0.0025, 0.9998], ["Si", 0.0258, 0.7435, 0.0016], ["Si", 0.2379, 0.5384, 0.9991], ["Si", 0.5197, 0.2311, 0.9988], ["Si", 0.7376, 0.0298, 0.9982], ["Si", 0.539, 0.7271, 0.0017], ["Si", 0.7281, 0.5053, 0.005], ["O", 0.2675, 0.9133, 0.9613], ["O", 0.992, 0.2617, 0.9458], ["O", 0.04, 0.5341, 0.8332], ["O", 0.6674, 0.243, 0.9095], ["O", 0.227, 0.2238, 0.4909], ["O", 0.059, 0.0009, 0.4795], ["O", 0.2098, 0.6495, 0.8713], ["Er", 0.4432, 0.7631, 0.4989], ["Er", 0.6269, 0.6924, 0.9028], ["O", 0.5755, 0.2302, 0.7506], ["Er", 0.3825, 0.6985, 0.8263], ["O", 0.6394, 0.4848, 0.8978], ["Er", 0.7653, 0.6976, 0.5444], ["O", 0.0658, 0.5203, 0.6701], ["O", 0.5233, 0.7168, 0.5607], ["O", 0.0947, 0.1163, 0.5587], ["Er", 0.0084, 0.7295, 0.8088], ["O", 0.9634, 0.4668, 0.4812], ["O", 0.9779, 0.9746, 0.8916], ["Si", 0.1904, 0.8556, 0.6607], ["Si", 0.1117, 0.613, 0.7073], ["Er", 0.4335, 0.7301, 0.7077], ["Si", 0.0123, 0.4992, 0.53], ["Si", 0.0215, 0.3762, 0.6657], ["O", 0.3532, 0.3601, 0.7147], ["O", 0.7162, 0.4178, 0.7205], ["O", 0.5926, 0.7387, 0.8322], ["Si", 0.6776, 0.5608, 0.7189], ["O", 0.2415, 0.7888, 0.4803], ["O", 0.2547, 0.5793, 0.7235], ["O", 0.3702, 0.3774, 0.4515], ["O", 0.1975, 0.3948, 0.7782], ["O", 0.1052, 0.8706, 0.6185], ["O", 0.8117, 0.1347, 0.591], ["Er", 0.2048, 0.9529, 0.7643], ["Si", 0.6723, 0.1165, 0.6117], ["Er", 0.5806, 0.0502, 0.7784], ["Si", 0.8898, 0.8886, 0.9253], ["Er", 0.6152, 0.3821, 0.7905], ["O", 0.1211, 0.7505, 0.6896], ["O", 0.2249, 0.0584, 0.877], ["O", 0.5966, 0.4324, 0.6221], ["O", 0.9639, 0.6381, 0.5414], ["O", 0.8087, 0.8709, 0.6643], ["O", 0.3273, 0.8008, 0.652], ["Er", 0.7733, 0.366, 0.5895], ["Er", 0.9319, 0.9824, 0.6246], ["O", 0.0387, 0.2734, 0.8576], ["Er", 0.5372, 0.3423, 0.6793], ["O", 0.6259, 0.847, 0.7556], ["O", 0.1407, 0.6534, 0.9853], ["O", 0.535, 0.5561, 0.7047], ["O", 0.3893, 0.0504, 0.8169], ["Er", 0.4249, 0.4302, 0.9055], ["Si", 0.7177, 0.7554, 0.6546], ["Er", 0.1678, 0.3075, 0.5643], ["O", 0.5721, 0.7858, 0.6601], ["O", 0.9241, 0.897, 0.5563], ["O", 0.6272, 0.1273, 0.9875], ["O", 0.3496, 0.807, 0.7659], ["O", 0.7703, 0.4169, 0.9647], ["O", 0.4146, 0.5102, 0.7839], ["O", 0.7052, 0.5061, 0.546], ["O", 0.3097, 0.5281, 0.9538], ["Si", 0.0974, 0.9884, 0.8589], ["O", 0.0314, 0.8634, 0.759], ["Er", 0.2267, 0.2284, 0.8213], ["O", 0.407, 0.2097, 0.6453], ["O", 0.1588, 0.496, 0.5376], ["O", 0.8049, 0.7936, 0.9002], ["Si", 0.7278, 0.3793, 0.9164], ["O", 0.6739, 0.7563, 0.482], ["Er", 0.2601, 0.0319, 0.5163], ["O", 0.8214, 0.3203, 0.7937], ["Si", 0.3698, 0.0076, 0.8669], ["Si", 0.3097, 0.4572, 0.7511], ["Er", 0.5154, 0.5075, 0.5632], ["O", 0.6389, 0.6168, 0.9847], ["O", 0.982, 0.8162, 0.958], ["O", 0.7562, 0.693, 0.611], ["O", 0.9636, 0.3858, 0.5604], ["O", 0.0213, 0.6017, 0.7487], ["O", 0.7595, 0.6632, 0.6956], ["Si", 0.4333, 0.2111, 0.5928], ["Si", 0.1494, 0.5143, 0.8693], ["O", 0.6598, 0.109, 0.8409], ["Si", 0.9949, 0.3417, 0.9017], ["O", 0.883, 0.3555, 0.6499], ["O", 0.6169, 0.1186, 0.4537], ["O", 0.0708, 0.4668, 0.9116], ["O", 0.3744, 0.0874, 0.573], ["Er", 0.9954, 0.4191, 0.7782], ["O", 0.6229, 0.9811, 0.6067], ["O", 0.4679, 0.3072, 0.9588], ["O", 0.1287, 0.3021, 0.6396], ["O", 0.8054, 0.984, 0.9535], ["O", 0.3764, 0.3366, 0.5725], ["O", 0.9291, 0.0667, 0.6891], ["O", 0.87, 0.8763, 0.4532], ["O", 0.6783, 0.6001, 0.7712], ["O", 0.1334, 0.1124, 0.9856], ["Er", 0.0973, 0.7923, 0.5492], ["O", 0.1104, 0.6236, 0.446], ["O", 0.7877, 0.0728, 0.7667], ["O", 0.2324, 0.1488, 0.7569], ["O", 0.208, 0.9807, 0.6891], ["O", 0.0168, 0.3193, 0.7153], ["O", 0.4788, 0.558, 0.4898], ["O", 0.8207, 0.7823, 0.7978], ["Er", 0.8601, 0.913, 0.7319], ["O", 0.585, 0.2118, 0.5833], ["Si", 0.6791, 0.7462, 0.7901], ["Er", 0.8208, 0.2213, 0.7097], ["Er", 0.4563, 0.8722, 0.6008], ["O", 0.139, 0.8608, 0.838], ["O", 0.4413, 0.9648, 0.4799], ["Er", 0.238, 0.1963, 0.6898], ["Si", 0.5721, 0.1838, 0.8748], ["O", 0.3004, 0.8553, 0.5531], ["O", 0.5075, 0.2988, 0.8492], ["O", 0.467, 0.0923, 0.8947], ["O", 0.38, 0.8627, 0.8741], ["O", 0.5004, 0.7743, 0.9541], ["O", 0.4436, 0.6227, 0.8879], ["O", 0.8524, 0.3686, 0.8883], ["Er", 0.3078, 0.7389, 0.9293], ["Er", 0.9238, 0.0859, 0.5261], ["O", 0.2562, 0.4084, 0.8633], ["Er", 0.8626, 0.1553, 0.8281], ["O", 0.0573, 0.0746, 0.8183], ["O", 0.8078, 0.2195, 0.4904], ["O", 0.677, 0.1814, 0.6598]]}, "structure_after_r2scan": {"lattice_angstrom": [[10.88, 0.0, 0.0], [0.0, 10.88, 0.0], [0.0, 0.0, 31.103]], "sites_fractional": [["Si", 0.9889, 0.96, 0.4384], ["Si", 0.2659, 0.2746, 0.4421], ["Si", 0.0122, 0.5264, 0.436], ["Si", 0.2232, 0.7267, 0.433], ["Si", 0.5121, 0.0249, 0.4388], ["Si", 0.7396, 0.2116, 0.4445], ["Si", 0.4744, 0.4819, 0.4415], ["Si", 0.7581, 0.7802, 0.4359], ["Si", 0.1211, 0.3753, 0.3968], ["Si", 0.3693, 0.131, 0.396], ["Si", 0.1238, 0.8688, 0.3901], ["Si", 0.3749, 0.6198, 0.3934], ["Si", 0.6316, 0.3717, 0.4027], ["Si", 0.8795, 0.1165, 0.3972], ["Si", 0.6181, 0.884, 0.3926], ["Si", 0.8642, 0.6284, 0.3947], ["Si", 0.9991, 0.2476, 0.3519], ["Si", 0.2509, 0.002, 0.3504], ["Si", 0.9937, 0.7461, 0.3487], ["Si", 0.2468, 0.496, 0.35], ["Si", 0.5029, 0.2534, 0.3528], ["Si", 0.7524, 0.0019, 0.3496], ["Si", 0.4986, 0.7491, 0.3502], ["Si", 0.7451, 0.4956, 0.3522], ["Si", 0.125, 0.125, 0.3061], ["Si", 0.375, 0.375, 0.3061], ["Si", 0.125, 0.625, 0.3061], ["Si", 0.375, 0.875, 0.3061], ["Si", 0.625, 0.125, 0.3061], ["Si", 0.875, 0.375, 0.3061], ["Si", 0.625, 0.625, 0.3061], ["Si", 0.875, 0.875, 0.3061], ["Si", 0.0, 0.0, 0.2623], ["Si", 0.25, 0.25, 0.2623], ["Si", 0.0, 0.5, 0.2623], ["Si", 0.25, 0.75, 0.2623], ["Si", 0.5, 0.0, 0.2623], ["Si", 0.75, 0.25, 0.2623], ["Si", 0.5, 0.5, 0.2623], ["Si", 0.75, 0.75, 0.2623], ["Si", 0.125, 0.375, 0.2186], ["Si", 0.375, 0.125, 0.2186], ["Si", 0.125, 0.875, 0.2186], ["Si", 0.375, 0.625, 0.2186], ["Si", 0.625, 0.375, 0.2186], ["Si", 0.875, 0.125, 0.2186], ["Si", 0.625, 0.875, 0.2186], ["Si", 0.875, 0.625, 0.2186], ["Si", 0.0, 0.25, 0.1749], ["Si", 0.25, 0.0, 0.1749], ["Si", 0.0, 0.75, 0.1749], ["Si", 0.25, 0.5, 0.1749], ["Si", 0.5, 0.25, 0.1749], ["Si", 0.75, 0.0, 0.1749], ["Si", 0.5, 0.75, 0.1749], ["Si", 0.75, 0.5, 0.1749], ["Si", 0.125, 0.125, 0.1312], ["Si", 0.375, 0.375, 0.1312], ["Si", 0.125, 0.625, 0.1312], ["Si", 0.375, 0.875, 0.1312], ["Si", 0.625, 0.125, 0.1312], ["Si", 0.875, 0.375, 0.1312], ["Si", 0.625, 0.625, 0.1312], ["Si", 0.875, 0.875, 0.1312], ["Si", 0.9947, 0.0044, 0.0873], ["Si", 0.2537, 0.2487, 0.084], ["Si", 0.0044, 0.4936, 0.0851], ["Si", 0.2523, 0.7521, 0.0882], ["Si", 0.5011, 0.9966, 0.0856], ["Si", 0.7537, 0.2507, 0.0867], ["Si", 0.498, 0.4995, 0.0882], ["Si", 0.7564, 0.7476, 0.0862], ["Si", 0.1323, 0.376, 0.0362], ["Si", 0.375, 0.1163, 0.0395], ["Si", 0.1223, 0.8777, 0.0474], ["Si", 0.3818, 0.6317, 0.0439], ["Si", 0.6171, 0.369, 0.0457], ["Si", 0.8811, 0.1337, 0.0392], ["Si", 0.6369, 0.8769, 0.0416], ["Si", 0.8808, 0.6191, 0.0411], ["Si", 0.0363, 0.2215, 0.9917], ["Si", 0.2291, 0.9998, 0.9983], ["Si", 0.0242, 0.7399, 0.0018], ["Si", 0.2378, 0.5381, 0.9984], ["Si", 0.5161, 0.2305, 0.9978], ["Si", 0.7345, 0.0293, 0.9975], ["Si", 0.5391, 0.7256, 0.0002], ["Si", 0.7293, 0.505, 0.0041], ["O", 0.2669, 0.9117, 0.9591], ["O", 0.999, 0.2606, 0.9414], ["O", 0.0465, 0.5453, 0.8296], ["O", 0.6582, 0.2449, 0.9108], ["O", 0.2236, 0.2228, 0.4886], ["O", 0.0548, 0.9847, 0.4858], ["O", 0.2098, 0.6552, 0.8721], ["Er", 0.4698, 0.758, 0.4896], ["Er", 0.6219, 0.688, 0.9016], ["O", 0.5576, 0.2278, 0.7512], ["Er", 0.3782, 0.7049, 0.8267], ["O", 0.6366, 0.4848, 0.8963], ["Er", 0.7668, 0.707, 0.5437], ["O", 0.0592, 0.5225, 0.6689], ["O", 0.5011, 0.7262, 0.5563], ["O", 0.097, 0.1278, 0.5555], ["Er", 0.0013, 0.7328, 0.8046], ["O", 0.956, 0.4832, 0.4823], ["O", 0.9761, 0.9592, 0.8921], ["Si", 0.1669, 0.8654, 0.6593], ["Si", 0.1062, 0.6089, 0.7076], ["Er", 0.3853, 0.7237, 0.7], ["Si", 0.004, 0.5069, 0.5319], ["Si", 0.0108, 0.3786, 0.6662], ["O", 0.3365, 0.3482, 0.7127], ["O", 0.6746, 0.4172, 0.7197], ["O", 0.5846, 0.7361, 0.8305], ["Si", 0.6389, 0.5603, 0.7131], ["O", 0.2764, 0.7875, 0.4764], ["O", 0.2454, 0.5668, 0.7245], ["O", 0.3743, 0.3747, 0.4517], ["O", 0.1905, 0.3863, 0.7784], ["O", 0.0573, 0.871, 0.6243], ["O", 0.8004, 0.1417, 0.5923], ["Er", 0.1956, 0.9493, 0.7634], ["Si", 0.6604, 0.1289, 0.6126], ["Er", 0.5734, 0.0566, 0.7814], ["Si", 0.8827, 0.8814, 0.9257], ["Er", 0.5964, 0.3807, 0.7885], ["O", 0.1424, 0.7446, 0.6912], ["O", 0.2159, 0.0563, 0.8746], ["O", 0.5773, 0.4384, 0.6207], ["O", 0.9607, 0.6488, 0.5444], ["O", 0.768, 0.8594, 0.6793], ["O", 0.3038, 0.8249, 0.6437], ["Er", 0.7613, 0.3745, 0.5932], ["Er", 0.8634, 0.9535, 0.6263], ["O", 0.0334, 0.2892, 0.8515], ["Er", 0.5156, 0.3424, 0.6766], ["O", 0.631, 0.872, 0.7596], ["O", 0.1405, 0.653, 0.9841], ["O", 0.4952, 0.5568, 0.6998], ["O", 0.3829, 0.0486, 0.816], ["Er", 0.4195, 0.4311, 0.9048], ["Si", 0.6846, 0.7587, 0.6545], ["Er", 0.1609, 0.3121, 0.565], ["O", 0.5375, 0.7816, 0.657], ["O", 0.8977, 0.9123, 0.5562], ["O", 0.6236, 0.1258, 0.9856], ["O", 0.34, 0.8015, 0.7622], ["O", 0.774, 0.4202, 0.9624], ["O", 0.4141, 0.4883, 0.7823], ["O", 0.7007, 0.5245, 0.5524], ["O", 0.307, 0.5287, 0.9521], ["Si", 0.0867, 0.9845, 0.8577], ["O", 0.0212, 0.8661, 0.7552], ["Er", 0.2164, 0.2259, 0.8211], ["O", 0.3898, 0.2077, 0.6424], ["O", 0.1499, 0.4925, 0.5376], ["O", 0.7947, 0.7899, 0.9002], ["Si", 0.7234, 0.3791, 0.9157], ["O", 0.6821, 0.7488, 0.4805], ["Er", 0.2567, 0.0331, 0.5134], ["O", 0.8127, 0.3322, 0.7899], ["Si", 0.3617, 0.0064, 0.8661], ["Si", 0.3034, 0.4444, 0.7507], ["Er", 0.5073, 0.5175, 0.5614], ["O", 0.6394, 0.6156, 0.9829], ["O", 0.9729, 0.8076, 0.9584], ["O", 0.7474, 0.7632, 0.6079], ["O", 0.9477, 0.3967, 0.5623], ["O", 0.0126, 0.6006, 0.7476], ["O", 0.7231, 0.6302, 0.679], ["Si", 0.4231, 0.2135, 0.5903], ["Si", 0.1476, 0.521, 0.8683], ["O", 0.6557, 0.1155, 0.842], ["Si", 0.9911, 0.3447, 0.8986], ["O", 0.8697, 0.365, 0.6519], ["O", 0.6207, 0.12, 0.4534], ["O", 0.0584, 0.4745, 0.9081], ["O", 0.3788, 0.0865, 0.5686], ["Er", 0.9925, 0.4198, 0.7797], ["O", 0.6158, 0.9905, 0.6118], ["O", 0.4622, 0.3051, 0.9572], ["O", 0.1154, 0.3024, 0.6398], ["O", 0.8014, 0.9821, 0.9526], ["O", 0.3658, 0.3391, 0.5704], ["O", 0.8906, 0.0666, 0.6863], ["O", 0.8727, 0.869, 0.4523], ["O", 0.6511, 0.6192, 0.762], ["O", 0.1331, 0.1098, 0.9827], ["Er", 0.0723, 0.8206, 0.5528], ["O", 0.1156, 0.6305, 0.4482], ["O", 0.7804, 0.0918, 0.7684], ["O", 0.2153, 0.1445, 0.7575], ["O", 0.1872, 0.9859, 0.6895], ["O", 0.0059, 0.3212, 0.7157], ["O", 0.4929, 0.5516, 0.4879], ["O", 0.8142, 0.771, 0.7962], ["Er", 0.8451, 0.9296, 0.7366], ["O", 0.5756, 0.2199, 0.5824], ["Si", 0.669, 0.7524, 0.788], ["Er", 0.8053, 0.2302, 0.7101], ["Er", 0.4354, 0.8858, 0.595], ["O", 0.1338, 0.8645, 0.832], ["O", 0.4503, 0.9653, 0.4822], ["Er", 0.2203, 0.1938, 0.6898], ["Si", 0.564, 0.1855, 0.8759], ["O", 0.258, 0.8788, 0.5573], ["O", 0.4981, 0.2981, 0.8497], ["O", 0.4603, 0.089, 0.8939], ["O", 0.3723, 0.8607, 0.8726], ["O", 0.4992, 0.7699, 0.9519], ["O", 0.4403, 0.6205, 0.8855], ["O", 0.8451, 0.3566, 0.8858], ["Er", 0.3083, 0.7367, 0.9296], ["Er", 0.9212, 0.0987, 0.5304], ["O", 0.2517, 0.4119, 0.8633], ["Er", 0.8513, 0.1724, 0.8274], ["O", 0.0362, 0.0771, 0.8207], ["O", 0.812, 0.2199, 0.4897], ["O", 0.663, 0.2009, 0.6593]]}, "definitions": "The barrier for holes is the channel's valence edge less the insulator's, and that for electrons is the insulator's conduction edge less the channel's. By our own rule, the glass's valence edge passes over one filled level for every 20 anions, which in oxides usually puts it 0.2 to 0.7 eV under the highest, and with nitrogen can put it further. Its conduction edge passes over up to as many empty levels that are spread over fewer than ten atoms.", "run_times": ["r²SCAN and HSE06 on the channel's crystal in our DFT code (8 atoms): 26 s on 16 vCPUs (Intel Xeon).", "melt, quench and vibrations of the glass with PET-MAD, 6 runs (108 atoms): 852 to 1,133 s each on 4 vCPUs (Intel Xeon).", "r²SCAN relaxation of the glass in our DFT code, 6 runs (108 atoms): 168 to 344 s each on 16 vCPUs (AMD EPYC).", "levels of the glass in our DFT code, once with HSE06 and twice with dielectric-dependent PBE0, 6 runs (108 atoms): 267 to 700 s each on 16 vCPUs (AMD EPYC, Intel Xeon).", "melt and quench of the insulator on the channel with PET-MAD, 10 runs (220 atoms): 887 to 1,510 s each on 16 vCPUs (AMD EPYC, Intel Xeon).", "r²SCAN relaxation of the stack in our DFT code, 10 runs (220 atoms): 114 to 367 s each on 16 vCPUs (AMD EPYC, Intel Xeon)."]}